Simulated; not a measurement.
{"fragment": "CH2CHCHCH2", "formula": "C4H6", "face": "C54-TiSi₂(111)", "about": "Part of a network of reactions for the thermal atomic layer deposition of TiSi2 on itself. The slab was cut from the crystal at rev-vdW-DF2's lattice (a = 4.805, b = 8.267, c = 8.541 Å), and is 6.9 Å thick, with its lowest 42% of atoms held and Si outermost. In rev-vdW-DF2 it had the lowest surface energy of 26 endings of 9 low-index faces that aren't polar, each in its smallest cell, at chemical potentials midway between those of the film's equilibria with its two neighbouring solids. In rev-vdW-DF2's tests of this slab with Cl, CO and an adatom, a finer k-mesh than the energies' moved an energy of adsorption by up to 0.01 eV (1.1%), a wider cell (where the site was the same) by 0.006 eV (0.5%), and more held layers by 0.04 eV (3.5%), where the percentages are of those energies' mean size. The film is taken to be this form of the crystal, though it may grow in another, or be amorphous.", "method": "Plane-wave PAW DFT. rev-vdW-DF2 made the structures and vibrations, from starts that learned potentials proposed, and r²SCAN+rVV10, optB88-vdW and RPBE are single points on those structures. optB88-vdW is close kin to rev-vdW-DF2, so their agreement shows little, and RPBE has no dispersion, so it binds large fragments too weakly. A star marks what is adsorbed. Each fragment is alone in its cell on a clean face, where a film that grows is crowded and rough. Energies are electronic, with no zero-point energy unless they say so. The slab is Ti24Si48, with its lowest 30 atoms held, in a cell of 1.36 nm² by 22.5 Å, with a dipole correction. Its k-mesh is 2×2 shifted for structures and 3×3 for energies, which are extrapolated from a Gaussian smearing of 0.2 eV. Each energy had a search for lower electronic states. rev-vdW-DF2's also tested for a magnet, and the other methods have spin only where it found one. Free molecules and solids were relaxed in rev-vdW-DF2 too, in cells and meshes of their own, and each method has one cutoff for them and the slab. Atoms count as bonded within 1.22 times the sum of their covalent radii plus 0.1 Å, and hollows of different stacking aren't told apart. Wavenumbers are with the slab held still, so by the reduced mass the stretch of a bond to one of its atoms is too low, by up to about half where that atom is much the lighter.", "search": "The learned potential PET-MAD relaxed 112 starts, which were made by docking it at random sites. It then tried 64 changes to the lowest. Another learned potential relaxed 144 more starts. DFT relaxed 5 of the proposed structures.", "known_errors": ["Against 9 binding energies of H, O and small molecules on Ru, Rh and Ir, derived from measurements, the mean absolute error was 0.33 eV (29% of the mean size) in rev-vdW-DF2, 0.49 (43%) in r²SCAN+rVV10, 0.33 (29%) in optB88-vdW and 0.29 (25%) in RPBE. In rev-vdW-DF2, all of them were too strong. RPBE's error is mostly that of NH₃ and two alkanes, which it binds too weakly or not at all. In rev-vdW-DF2, 7 differences between them of over 0.2 eV (0.61 on average) were 25% off, and 100% had the right sign. So rev-vdW-DF2 missed our pass mark (0.2 eV and 25%, with differences under 50% off and 85% right in sign). Trends between faces are barely tested. No measured case had a halogen, a precursor or a large ligand, or was on Mo or a compound.", "A random 75 early fragments were searched again, about three times as hard and from another seed. In rev-vdW-DF2 that found a state over 0.1 eV lower (3% of a mean formation energy) in 6 of them, by at most 0.8 eV. The larger ones among them had had about 50 to 65 starts on PET-MAD, where later ones have 112."], "adsorption_energy_eV": {"reaction": "CH2CHCHCH2(g) → CH2CHCHCH2*", "rev-vdW-DF2": -1.22, "r²SCAN+rVV10": -1.35, "optB88-vdW": -1.21, "RPBE": -0.4, "range": "0.95 eV, 91% of their mean size (0.14 eV without RPBE)", "signs": "agree"}, "formation_energy_eV": {"reaction": "4 CH4(g) → CH2CHCHCH2* + 5 H2(g)", "rev-vdW-DF2": 3.55, "r²SCAN+rVV10": 4.0, "optB88-vdW": 3.5, "RPBE": 4.66, "range": "1.16 eV, 30% of their mean size (0.50 eV without RPBE)", "signs": "agree"}, "desorption": {"about": "Whole, by detailed balance with an ideal gas, assuming that every collision sticks with no barrier, on 15 sites a nm². It may react sooner. The adsorbate's atoms vibrate harmonically on a rigid slab, with imaginary modes and those under 50 cm⁻¹ raised to that, which understates the entropy of what is loosely bound.", "°C": [200, 300, 400], "rev-vdW-DF2_zero_point_change_on_adsorbing_eV": 0.04, "free_energy_of_adsorption_at_10_Pa_eV": {"rev-vdW-DF2": [0.14, 0.42, 0.69], "r²SCAN+rVV10": [0.01, 0.29, 0.57], "optB88-vdW": [0.16, 0.43, 0.71]}, "log10_rate_constant_per_s": {"rev-vdW-DF2": [5.5, 7.7, 9.2], "r²SCAN+rVV10": [4.2, 6.6, 8.2], "optB88-vdW": [5.7, 7.8, 9.3], "range": [1.5, 1.2, 1.1]}, "unbound_at_this_structure_or_too_weakly_bound_for_a_rate_in": ["RPBE"]}, "in_rev-vdW-DF2": {"bonded": "C to 1 Si (×2)", "bonds_to_the_slab_Å": {"C1–Si(s)": [1.92], "C8–Si(s)": [1.94]}, "own_bonds_Å": {"C1–C4": 1.49, "C4–C6": 1.36, "C6–C8": 1.49}, "bader_charge_e": -1.21, "bader_charges_e": {"C1": -0.61, "C4": -0.11, "C6": -0.08, "C8": -0.58}, "work_function_eV": {"clean": 4.68, "with_it": 4.31}, "largest_move_of_a_slab_atom_Å": 0.38, "wavenumbers_cm-1": "79 99 129 207 277 315 466 493 541 675 680 786 911 926 1023 1047 1055 1062 1148 1273 1285 1381 1389 1557 2943 2946 3004 3011 3027 3039", "poses_and_their_eV_above_it_on_the_structures_mesh": [["C to 1 Si (×2)", 0.0], ["C to 1 Si (×2)", 0.08], ["C to 1 Si (×2)", 0.2], ["C to 1 Si (×2)", 0.29], ["C to 1 Si; C to 1 Si and 1 Ti; H to 1 Ti", 0.36]], "structure_Å": "C1 0.00 0.00 1.97; H2 0.76 -0.74 2.28; H3 -0.88 -0.09 2.62; C4 0.54 1.39 1.93; H5 -0.20 2.20 1.97; C6 1.87 1.71 1.96; H7 2.59 0.89 2.01; C8 2.42 3.09 2.01; H9 1.77 3.78 2.57; H10 3.43 3.12 2.42; Si(s) -0.46 -0.34 0.14; Si(s) 2.45 3.72 0.17"}, "run_times": ["a search for a fragment's poses with the learned potential PET-MAD (82 atoms): 723 s on 16 vCPUs (AMD EPYC).", "relaxations with a learned potential, and not DFT (82 atoms): 28 s on one shared H100.", "rev-vdW-DF2 relaxation of a slab, 6 runs (72 to 82 atoms): 25 to 148 s each on 16 vCPUs (AMD EPYC).", "rev-vdW-DF2 single point on a slab, with a search for lower electronic states, 3 runs (72 to 82 atoms): 15 to 268 s each on 16 vCPUs (AMD EPYC).", "r²SCAN+rVV10 single point on a slab, with a search for lower electronic states, 2 runs (72 to 82 atoms): 68 to 128 s each on 16 vCPUs (AMD EPYC).", "optB88-vdW single point on a slab, with a search for lower electronic states, 2 runs (72 to 82 atoms): 23 to 59 s each on 16 vCPUs (AMD EPYC).", "RPBE single point on a slab, with a search for lower electronic states, 2 runs (72 to 82 atoms): 31 to 52 s each on 16 vCPUs (AMD EPYC).", "rev-vdW-DF2 force constants of an adsorbate by finite differences in the DFT code, 2 runs (82 atoms): 461 to 552 s each on 16 vCPUs (AMD EPYC)."]}